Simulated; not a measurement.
{"formula": "YbCuAl2", "space_group": "R-3m", "property": "optical response and colour of a metal", "method": {"name": "r²SCAN", "program": "dft", "known_error": "In our tests on 21 metals, its reflectance near 633 nm missed the measured one by 4 percentage points in the median, but by 19 to 28 in copper, TiN and AuAl₂, and in an earlier test by 38 in VN."}, "notes": ["The spectrum is that of independent particles, without local fields or spin–orbit coupling. The free electrons' damping isn't calculated, but taken as 0.1 eV. The transitions between bands are smeared by 0.1 eV, and their lifetimes, which would smooth peaks and dips, are left out.", "A reflectance is a flat surface's at normal incidence, and the colour is that of its mirror reflection in daylight. They and ε are means over polarisations. The film is free-standing and has that mean ε, and the sunlight is AM1.5G. The sphere is far smaller than the wavelength, and a value for a range is a mean over photon energy.", "r²SCAN puts the filled d bands of Cu too high, so any transitions from them begin too low, in a true metal by some tenths of an eV. Correlation, which makes the electrons of a narrow f band heavier, is left out, so the real plasma energies are probably lower. r²SCAN misplaces the f levels of Yb, so the transitions from or to them are unreliable.", "The lowest plasmon is taken as the first energy at which ε₁ rises through zero with an ε₂ under 2, or under 5 if that zero is sharp. The strongest peak of energy loss can lie far higher. Over 8 eV ε₁ often grazes zero, so the plasmon can be many eV wide, and another zero could have counted. Its energy hasn't been tested against measurement.", "The remaining notes are on the crystal's structure and ground state.", "r²SCAN binds trivalent Yb too weakly, by about 0.6 eV for each Yb atom beyond its usual error, and divalent YbCl₂ by 0.4, in our tests against measurement. It also puts Yb's filled 4f levels too high, which narrows the gap of a compound of divalent Yb or closes it."], "caution": "The crystal's structure or ground state is in some doubt; see the notes after the results.", "structure": {"cell": {"a": 5.416, "c": 25.123}, "sites": [["Yb", "3a", 0, 0, 0], ["Yb", "6c", 0, 0, 0.1441], ["Cu", "3b", 0, 0, 0.5], ["Cu", "6c", 0, 0, 0.3345], ["Al", "18h", 0.1663, 0.8337, 0.2534]], "relaxed_in": "r²SCAN", "starting_structure": "a calculated one from the Materials Project"}, "values": {"unscreened_plasma_energy_of_free_electrons_eV": 3.68, "least_unscreened_plasma_energy_over_polarisations_eV": 3.4, "polarisation_of_plasmon_and_onset": "across c", "lowest_plasmon_eV": 14.85, "interband_onset_eV": null, "reflectance_percent": {"450 nm": 54, "550 nm": 55, "633 nm": 64, "650 nm": 65}, "permittivity_at_633_nm": {"ε1": -9.2, "ε2": 16}, "interband_ε2": {"0.5 eV": 90, "0.75 eV": 72, "1 eV": 43, "1.25 eV": 33, "1.5 eV": 28, "2 eV": 16, "3 eV": 12, "5 eV": 6.4}, "plasmonic_quality_−ε1/ε2_at_633_nm": 0.56, "colour_CIELAB": {"L*": 80, "a*": 5, "b*": 3, "C*": 5}, "sunlight_absorbed_by_an_opaque_piece_percent": 35, "daylight_through_a_10_nm_film_percent": 28, "width_of_hyperbolic_range_eV": 0.0, "absorption_of_a_small_sphere_in_water_um2_per_um3": {"400 to 700 nm": 18, "700 to 1350 nm": 4.3}, "mean_interband_ε2_from_800_to_2500_nm": 53}, "ground_state": {"method": "r²SCAN", "program": "dft", "energy_above_hull_meV_per_atom": 8, "magnetic_order": "none"}, "notes_on_the_results": {"notes": ["The free electrons' plasma energy is 3.68 eV (3.8 across c and 3.4 along c). The plasmon is given for light polarised across c, where the crystal conducts best. With the transitions between bands, the lowest plasmon lies at 14.85 eV, where that polarisation's ε₁ rises through zero and ε₂, with the free electrons' part, is 0.35.", "For light polarised across c, the ε₂ of the transitions between bands is already over 1 at 0.3 eV, the lowest energy that is looked at, so no onset is given. A clear window, in which it stays under 1 just above the plasmon, is looked for only where the plasmon lies under 5 eV.", "The absorption of a small sphere of it in water has no strong, clear peak between 0.5 and 5 eV, but rises to 81 μm² per μm³ by 5 eV. The sphere's plasmon needs ε₁ near −3.5 and a small ε₂.", "The remaining notes are on the crystal's structure and ground state.", "Spin–orbit coupling takes the ground state's density of states at the Fermi level from 0.67 to 1.18 per eV per atom. So large a change may come from a sharp peak, and is then unreliable."]}, "run_times": {"this_property": ["r²SCAN single point with independent-particle optics (12 atoms, 320 k-points, 78 empty bands): 38 min on 4 vCPUs (AMD EPYC)."]}}